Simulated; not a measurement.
{"material": "amorphous Zn₄₃Sn₄₀Hf₁₇ oxide", "nominal_atomic_percent": {"Hf": 6.61, "O": 61.09, "Sn": 15.56, "Zn": 16.73}, "how_its_cells_were_made": "The learned potential PET-MAD-S 1.6 cooled 6 melts of about 102 atoms (starting temperature 3100 to 3700 K) at 70 to 200 K/ps, with its pressure corrected to DFT's, to 45% of their starting temperature, and then to 300 K in a few ps. VASP, in r²SCAN+rVV10 without spin, then relaxed each glass's atoms and volume at 0 K. Springs kept the hot anions from pairing. So fast a quench leaves more disorder than a real glass has, and the composition may really crystallise or unmix.", "cell": "Number 5 of 6. One cell's values scatter about the glass's.", "atoms_in_the_cell": {"Hf": 7, "O": 63, "Sn": 16, "Zn": 17}, "structure": {"method": "A learned potential's quench, last relaxed in r²SCAN+rVV10 by our DFT code.", "cubic_cell_side_angstrom": 10.779, "positions_angstrom": {"Hf": [[7.55, 7.77, 0.1], [3.2, 4.85, 3.3], [1.46, 1.66, 7.27], [10.66, 6.55, 2.06], [9.3, 2.81, 4.89], [3.79, 4.81, 6.71], [4.99, 5.83, 0.77]], "O": [[2.96, 1.11, 5.92], [0.93, 8.33, 1.91], [9.42, 7.64, 0.76], [3.56, 8.35, 2.93], [8.39, 2.8, 6.93], [5.18, 3.94, 0.17], [3.54, 5.37, 8.99], [7.18, 9.55, 10.15], [7.95, 4.27, 9.6], [3.25, 9.95, 0.94], [5.97, 6.59, 9.8], [2.52, 0.54, 8.6], [10.06, 4.66, 5.37], [4.99, 6.52, 7.2], [0.8, 6.23, 10.29], [9.35, 2.46, 0.2], [10.06, 4.7, 1.38], [4.44, 2.95, 3.01], [6.1, 8.11, 1.62], [10.53, 7.67, 8.04], [0.71, 9.81, 10.09], [7.26, 5.82, 1.13], [1.84, 5.58, 7.0], [5.37, 3.92, 5.51], [3.49, 0.43, 3.36], [9.11, 0.31, 4.84], [3.8, 8.96, 5.87], [1.0, 8.14, 5.14], [3.08, 5.55, 1.45], [9.92, 2.48, 3.0], [5.48, 3.78, 7.96], [8.01, 4.4, 4.14], [9.12, 6.78, 3.23], [1.0, 0.94, 1.22], [5.98, 0.64, 6.72], [6.97, 2.94, 1.9], [0.46, 2.24, 5.53], [5.97, 0.45, 1.51], [3.94, 1.67, 10.53], [3.77, 6.16, 4.95], [6.73, 8.73, 6.93], [0.75, 10.39, 6.89], [2.64, 3.26, 7.9], [7.14, 2.08, 4.69], [1.84, 3.17, 2.73], [5.28, 5.37, 2.81], [8.69, 9.99, 7.89], [10.62, 1.55, 8.51], [8.3, 7.09, 9.19], [1.59, 3.26, 10.54], [9.19, 8.21, 5.53], [2.71, 3.77, 5.08], [10.47, 4.28, 8.56], [6.77, 6.84, 4.66], [5.81, 9.69, 4.18], [0.79, 0.05, 3.82], [4.84, 9.46, 8.65], [1.33, 5.86, 3.44], [2.52, 8.11, 8.29], [3.92, 7.48, 0.05], [8.91, 10.41, 1.56], [8.08, 6.06, 6.95], [7.42, 1.33, 9.29]], "Sn": [[4.32, 7.46, 8.92], [10.59, 9.73, 5.29], [8.69, 6.12, 5.06], [2.29, 0.47, 10.56], [2.12, 1.82, 4.2], [5.43, 7.82, 5.67], [4.91, 9.68, 2.23], [0.38, 2.89, 1.31], [6.22, 3.73, 3.69], [9.07, 2.71, 8.89], [5.08, 2.23, 1.26], [1.6, 4.7, 9.14], [8.6, 8.02, 7.44], [6.68, 10.34, 8.35], [8.21, 4.08, 0.81], [6.42, 2.58, 6.64]], "Zn": [[7.01, 6.87, 2.82], [9.86, 6.0, 9.14], [1.08, 7.98, 9.6], [1.28, 7.43, 6.89], [3.19, 9.84, 7.58], [2.59, 7.58, 1.33], [10.43, 10.37, 8.56], [2.02, 9.96, 2.58], [2.69, 7.75, 4.5], [9.79, 0.57, 2.88], [4.3, 10.72, 5.11], [4.17, 3.26, 9.35], [6.82, 5.42, 8.41], [7.23, 0.03, 4.82], [1.1, 4.94, 5.28], [7.72, 0.47, 0.34], [10.34, 9.43, 0.84]]}}, "density": {"method": "The volume that VASP's r²SCAN+rVV10 gave after the learned potential's quench.", "known_error": "It was 4% from the measured density (root mean square) in 45 oxide glasses and dense films.", "g_per_cm3": 6.99}, "thermal_conductivity": {"method": "Calculated by the harmonic theory of Allen and Feldman, in r²SCAN+rVV10 without spin, by our plane-wave PAW DFT code. That relaxed the cell's atoms again at its volume, to 0.003 eV/Å, and found its force constants by perturbation theory, at 500 eV and Γ. They were interpolated to 4×4×4 wavevectors, with the long-ranged forces of the Born charges. A mode's diffusivity sums its couplings to the others by the heat flux, and we gave that sum's delta function a Gaussian's standard deviation of 1 meV, which is four spacings of the lower half of the modes. The modes have Bose–Einstein statistics, and the structure is frozen at every temperature. Anharmonicity, the long free paths of sound waves, any electrons' heat and a film's interfaces are left out.", "known_error": "It usually reads low, and it failed its check on films. For about 55 bulk oxide glasses at room temperature, it gave a median 0.8 of the measured value, and 0.65 to 1.1 for eight in ten. About a quarter of those were measured as diffusivities, which we multiplied by our own heat capacities. For 19 oxide and nitride films the median was 0.8 too, but that range was 0.5 to 1.6, and it predicted the changes between one laboratory's films no better than assuming none. In–Zn and In–Ga–Zn oxides read 0.45 to 0.75, and no oxide of Hf or Zr could be checked. Other temperatures are nearly unchecked, and the cold values can be much lower still, as Si₃N₄'s was at 100 K.", "at_300_k_w_per_m_k": 0.794, "along_x_y_and_z_at_300_k_w_per_m_k": [0.825, 0.759, 0.798], "by_temperature_w_per_m_k": {"100 K": 0.429, "150 K": 0.572, "200 K": 0.673, "250 K": 0.744, "300 K": 0.794, "400 K": 0.855, "500 K": 0.889, "600 K": 0.909}}, "dielectric_response": {"method": "Perturbation theory in r²SCAN+rVV10 by our DFT code, on a shifted 2×2×2 mesh, with the ions' part from the harmonic modes at Γ. One soft mode can dominate that part in a cell.", "known_error": "These weren't themselves checked against measurements. In 356 oxide cells both constants were a median 2% above those of a method in VASP, whose static constant erred by about 25% against measured oxides. That one was 1.6 to 1.8 times too high for five of nine films with much La or Zr, and only 0.4 to 0.6 of the four highest measured constants, those of Nb₂O₅, SrTa₂O₆, LaLuO₃ and a bismuth borate.", "electronic_dielectric_constant": 4.3, "static_dielectric_constant": 18.8, "mean_born_charges_e": {"Hf": 5.02, "O": -2.19, "Sn": 4.11, "Zn": 2.17}}, "notes_on_the_results": {"remarks": ["1 of the 6 melts showed Bragg peaks at first, and ended amorphous only when cooled again, faster."]}, "run_times": ["r²SCAN+rVV10 relaxation, perturbation theory with a field and Allen–Feldman sums in our DFT code (103 atoms): 618 s on 16 vCPUs (AMD EPYC)."]}